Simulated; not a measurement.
{"material": "amorphous Si₆₄P₂₀B₉Al₇ oxide", "family": "silicate glasses and oxynitrides", "design": {"base": "Si", "second": "Al", "second_percent": 7, "third": "B", "third_percent": 9, "fourth": "P", "fourth_percent": 20, "nitrogen": 0}, "nominal_atomic_percent": {"Al": 2.32, "B": 2.98, "O": 66.89, "P": 6.62, "Si": 21.19}, "method": "One cell of this glass, which learned potentials quenched from the melt and DFT then relaxed. One cell's values scatter about the glass's. Springs kept the hot anions from pairing. So fast a quench leaves more disorder than a real glass has, and the composition may really crystallise or unmix. VASP then calculated the cells in r²SCAN+rVV10 at one k-point, without spin. A learned potential proposes how the ions follow a strain or a field, and directions in which it slides are pinned. That can leave one cell's modulus a fifth too high. The moduli are Voigt's averages, an upper bound. Neighbours are counted within 1.32 times the cation's usual distance to its three nearest anions, and their means are over the cations. The mean bond length averages each kind of bond's median. The formation energy is from the elements' crystals and molecules, with no correction. The electrons' responses are plain r²SCAN's. The spectrum is of independent electrons on a finer mesh, with the empty bands raised by HSE06's shift. Tauc's line is fitted where α is 30,000 to 200,000 per cm, and no gap is given where it ends well below the cells' lowest transitions. The index is at 633 nm, from ε∞ in a finite field, with that spectrum's dispersion.", "check_against_measurements": {"summary": "Against measurements on dense films and bulk glasses of oxides and oxynitrides, this method's mean error, and its root-mean-square error in a change, were: density 1% low and 5% (45 cases); Young's modulus 18% low and 21% (29 cases); index 1% high and 3% (34 cases); dielectric constant κ 3% low and 37% (76 cases); Tauc gap 13% low and 23% (31 cases, and 1 with no value). Over amorphous materials of all sorts, they were 1% high and 2% for 50 bond lengths, and 1% high and 13% for 53 coordination numbers. No formation energy or thermal conductivity was compared.", "properties": {"density": {"bar": "met", "least_change_taken_as_resolved": "12%"}, "Young's modulus": {"bar": "missed, with an error in a change of 21% (23% among films), against a bar of 11% and 64% for predicting no change", "least_change_taken_as_resolved": "26%"}, "refractive index": {"bar": "missed, with an error in a change of 4.1% among films, against a bar of 3.5% and 19% for predicting no change", "least_change_taken_as_resolved": "7%"}, "dielectric constant κ": {"bar": "missed, with an error in a change of 37% (45% among films), against a bar of 15% and 90% for predicting no change", "least_change_taken_as_resolved": "45%"}, "Tauc gap": {"bar": "missed, with an error in a change of 23%, against a bar of 9% and 39% for predicting no change", "least_change_taken_as_resolved": "26%"}, "mean bond length": {"bar": "missed, with an error in a change of 2.7% among films, against a bar of 2% and 22% for predicting no change", "least_change_taken_as_resolved": "4%"}, "mean coordination number": {"bar": "missed, with an error in a change of 13% (15% among films), against a bar of 10% and 69% for predicting no change", "least_change_taken_as_resolved": "17%"}}}, "atoms_in_the_cell": {"Al": 3, "B": 3, "O": 66, "P": 6, "Si": 21}, "density_g_per_cm3": 2.369, "youngs_modulus_gpa": 72.169, "mean_coordination": 3.97, "mean_bond_length_angstrom": 1.603, "formation_energy_ev_per_atom": -2.794, "static_dielectric_constant": 4.388, "refractive_index": 1.499, "tauc_gap_ev": 7.396, "bulk_modulus_gpa": 41.318, "shear_modulus_gpa": 29.849, "electronic_dielectric_constant": 2.223, "hse06_gap_between_levels_at_gamma_ev": 6.08, "failures": [], "structure_from_the_learned_potential": {"cubic_cell_side_angstrom": 11.076, "positions_angstrom": {"Al": [[5.535, 7.996, 5.044], [3.035, 7.967, 2.189], [10.716, 2.535, 8.178]], "B": [[2.843, 8.051, 4.857], [10.644, 3.142, 0.841], [0.669, 8.078, 0.287]], "O": [[10.422, 7.765, 0.508], [4.697, 2.406, 4.714], [5.974, 9.671, 4.976], [8.177, 7.488, 1.904], [0.938, 8.393, 10.01], [5.444, 7.743, 6.81], [7.163, 0.494, 5.901], [10.644, 10.561, 9.628], [4.437, 4.714, 5.742], [0.261, 4.73, 6.159], [2.63, 6.929, 5.77], [10.682, 4.159, 8.782], [0.916, 6.572, 7.742], [0.657, 2.363, 0.486], [1.115, 1.757, 8.56], [4.69, 10.665, 10.241], [9.545, 1.681, 9.156], [7.27, 7.005, 8.499], [5.971, 2.75, 10.319], [6.773, 7.08, 4.249], [9.158, 5.758, 9.884], [9.313, 6.001, 7.28], [9.175, 9.798, 1.364], [8.278, 10.819, 10.142], [6.603, 9.619, 0.548], [1.148, 9.92, 7.694], [7.61, 4.204, 8.55], [2.782, 3.322, 7.414], [10.848, 7.166, 5.429], [2.027, 3.878, 1.986], [6.62, 9.78, 7.947], [0.598, 3.247, 4.267], [2.232, 10.658, 9.944], [4.655, 4.453, 0.71], [10.501, 3.645, 2.093], [5.94, 6.371, 1.829], [8.414, 10.115, 4.225], [6.672, 4.005, 4.959], [7.999, 5.154, 2.973], [1.566, 8.232, 1.236], [6.426, 0.457, 3.508], [9.329, 4.016, 4.919], [0.534, 5.728, 3.353], [5.242, 3.636, 7.986], [6.863, 1.511, 8.222], [9.696, 3.553, 10.986], [3.69, 10.601, 7.861], [8.046, 2.512, 3.264], [10.519, 2.419, 6.409], [3.643, 1.545, 9.18], [2.785, 9.349, 5.598], [3.498, 5.695, 7.968], [2.371, 3.603, 10.096], [0.389, 5.314, 10.939], [5.372, 8.27, 9.635], [4.188, 8.766, 1.049], [1.803, 8.031, 3.8], [4.041, 7.975, 4.062], [3.285, 6.268, 2.021], [5.822, 2.387, 1.842], [3.533, 2.155, 0.696], [10.378, 8.132, 3.123], [4.842, 4.567, 3.351], [2.95, 8.201, 8.041], [8.884, 10.859, 7.778], [7.798, 0.874, 1.267]], "P": [[10.338, 4.77, 10.172], [9.368, 0.188, 9.183], [5.116, 3.798, 4.655], [3.572, 0.029, 9.322], [7.093, 10.613, 4.606], [10.704, 3.552, 5.424]], "Si": [[2.639, 9.511, 7.15], [6.146, 8.186, 8.178], [0.967, 9.789, 9.292], [2.165, 3.052, 0.567], [2.417, 2.618, 8.813], [7.979, 3.936, 3.981], [0.72, 4.221, 2.875], [10.812, 6.2, 6.71], [5.01, 2.896, 0.561], [7.016, 1.552, 2.488], [5.177, 9.178, 10.979], [6.478, 3.014, 8.791], [7.937, 10.485, 0.653], [7.251, 0.108, 7.46], [8.256, 5.737, 8.503], [2.499, 6.809, 7.367], [7.208, 6.584, 2.803], [0.367, 7.261, 3.916], [4.021, 4.354, 7.267], [9.557, 8.27, 1.76], [4.621, 5.464, 1.977]]}}, "structure_relaxed_by_dft": {"cubic_cell_side_angstrom": 11.088, "positions_angstrom": {"Al": [[5.546, 8.007, 5.058], [3.032, 7.968, 2.187], [10.738, 2.545, 8.199]], "B": [[2.854, 8.051, 4.863], [10.653, 3.148, 0.841], [0.672, 8.072, 0.277]], "O": [[10.439, 7.742, 0.509], [4.723, 2.414, 4.733], [5.962, 9.688, 4.989], [8.187, 7.497, 1.908], [0.92, 8.417, 10.013], [5.447, 7.756, 6.82], [7.205, 0.468, 5.896], [10.656, 10.594, 9.628], [4.444, 4.722, 5.743], [0.255, 4.75, 6.16], [2.62, 6.929, 5.779], [10.69, 4.169, 8.796], [0.909, 6.584, 7.754], [0.652, 2.369, 0.473], [1.119, 1.762, 8.583], [4.686, 10.677, 10.256], [9.553, 1.693, 9.159], [7.283, 7.026, 8.512], [5.965, 2.75, 10.321], [6.78, 7.097, 4.253], [9.174, 5.772, 9.891], [9.322, 6.014, 7.29], [9.199, 9.797, 1.337], [8.297, 10.856, 10.165], [6.61, 9.639, 0.542], [1.156, 9.936, 7.7], [7.62, 4.213, 8.56], [2.786, 3.323, 7.415], [10.855, 7.182, 5.432], [2.026, 3.872, 1.986], [6.626, 9.796, 7.962], [0.598, 3.257, 4.28], [2.233, 10.684, 9.949], [4.653, 4.446, 0.724], [10.516, 3.648, 2.096], [5.953, 6.366, 1.835], [8.375, 10.087, 4.171], [6.684, 4.028, 4.975], [8.022, 5.169, 2.991], [1.578, 8.22, 1.221], [6.419, 0.468, 3.529], [9.343, 4.007, 4.934], [0.532, 5.732, 3.361], [5.251, 3.643, 7.985], [6.874, 1.519, 8.217], [9.701, 3.573, 11.0], [3.7, 10.603, 7.882], [8.039, 2.524, 3.272], [10.549, 2.439, 6.431], [3.653, 1.545, 9.182], [2.793, 9.351, 5.605], [3.497, 5.696, 7.975], [2.384, 3.608, 10.108], [0.387, 5.318, 10.946], [5.376, 8.287, 9.648], [4.194, 8.774, 1.057], [1.812, 8.031, 3.799], [4.056, 7.966, 4.078], [3.293, 6.269, 2.042], [5.826, 2.376, 1.834], [3.531, 2.143, 0.688], [10.398, 8.139, 3.114], [4.864, 4.56, 3.357], [2.954, 8.207, 8.049], [8.893, 10.873, 7.801], [7.813, 0.862, 1.295]], "P": [[10.346, 4.779, 10.182], [9.377, 0.203, 9.198], [5.133, 3.807, 4.668], [3.576, 0.034, 9.333], [7.082, 10.615, 4.602], [10.722, 3.562, 5.439]], "Si": [[2.649, 9.522, 7.157], [6.15, 8.2, 8.19], [0.963, 9.816, 9.3], [2.164, 3.047, 0.564], [2.425, 2.624, 8.821], [7.993, 3.945, 3.997], [0.722, 4.223, 2.883], [10.82, 6.218, 6.718], [5.009, 2.889, 0.556], [7.015, 1.552, 2.499], [5.181, 9.191, 10.995], [6.484, 3.02, 8.796], [7.951, 10.497, 0.655], [7.261, 0.109, 7.465], [8.261, 5.748, 8.515], [2.496, 6.812, 7.38], [7.221, 6.594, 2.811], [0.369, 7.27, 3.917], [4.026, 4.358, 7.269], [9.57, 8.271, 1.752], [4.629, 5.462, 1.988]]}}, "run_times": ["melt and quench on the learned potential PET-MAD-S 1.6 (with VASP's single points, to correct its pressure), 6 runs (99 to 103 atoms): 8,040 to 12,022 s each on 4 vCPUs (AMD EPYC).", "r²SCAN+rVV10 relaxation in VASP, 6 runs (99 to 103 atoms): 195 to 684 s each on 16 vCPUs (AMD EPYC, Intel Xeon).", "r²SCAN response to a field in VASP, 4 runs (99 to 103 atoms): 1,130 to 1,933 s each on 16 vCPUs (AMD EPYC).", "r²SCAN+rVV10 force constants in VASP, 4 runs (99 to 103 atoms): 431 to 839 s each on 16 vCPUs (AMD EPYC, Intel Xeon).", "r²SCAN+rVV10 elastic constants in VASP, 6 runs (99 to 103 atoms): 913 to 1,209 s each on 16 vCPUs (AMD EPYC).", "HSE06 levels in VASP, 4 runs (99 to 103 atoms): 103 to 301 s each on 16 vCPUs (AMD EPYC, Intel Xeon).", "r²SCAN optical spectrum in VASP, 4 runs (99 to 103 atoms): 447 to 717 s each on 16 vCPUs (AMD EPYC).", "r²SCAN response to a field in VASP (again, by damped steps, as the Born charges had missed their sum rule) (99 atoms): 1,089 s on 16 vCPUs (Intel Xeon)."]}